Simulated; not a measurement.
{"formula": "Sc2Ni3In5", "space_group": "Cmc2_1", "property": "electric field gradients and quadrupole couplings", "method": {"name": "r²SCAN", "program": "our DFT code", "known_error": "In our tests on 74 crystals, 83 quadrupole couplings of various elements lay typically 10% from the measured ones, and within 25% four times in five, though small ones can be far off."}, "notes": ["The gradients are for atoms at rest. Vzz is the tensor's principal value of largest size. A coupling is the size of eQVzz/h, for the isotope's tabulated quadrupole moment Q (Stone, IAEA, INDC(NDS)-0833, 2021). A site's number counts its element's sites in the structure's order.", "Spin–orbit coupling is left out, which can move the gradients at and beside In. In our tests it moved some heavy elements' by next to nothing, and Bi's in Bi₂Se₃ by over half."], "caution": "Some of these results are doubtful; see the notes after them.", "values": {"sites": {"Sc1": {"Vzz_1e21_V_per_m2": -1.62, "asymmetry": 0.74, "isotope": "45Sc", "quadrupole_coupling_size_MHz": 8.64, "highest_NQR_line_MHz": 1.74}, "Sc2": {"Vzz_1e21_V_per_m2": 2.58, "asymmetry": 0.53, "isotope": "45Sc", "quadrupole_coupling_size_MHz": 13.7, "highest_NQR_line_MHz": 2.86}, "Ni1": {"Vzz_1e21_V_per_m2": 2.93, "asymmetry": 0.54, "isotope": "61Ni", "quadrupole_coupling_size_MHz": 11.5, "highest_NQR_line_MHz": 6.01}, "Ni2": {"Vzz_1e21_V_per_m2": 1.04, "asymmetry": 0.2, "isotope": "61Ni", "quadrupole_coupling_size_MHz": 4.08, "highest_NQR_line_MHz": 2.05}, "Ni3": {"Vzz_1e21_V_per_m2": 2.17, "asymmetry": 0.17, "isotope": "61Ni", "quadrupole_coupling_size_MHz": 8.52, "highest_NQR_line_MHz": 4.28}, "In1": {"Vzz_1e21_V_per_m2": 14.2, "asymmetry": 0.46, "Vzz_axis": "at 85° to its shortest bond (to Ni)", "isotope": "115In", "quadrupole_coupling_size_MHz": 264, "highest_NQR_line_MHz": 43.3}, "In2": {"Vzz_1e21_V_per_m2": -4.56, "asymmetry": 0.93, "Vzz_axis": "at 39° to its shortest bond (to Ni)", "isotope": "115In", "quadrupole_coupling_size_MHz": 85.1, "highest_NQR_line_MHz": 13.1}, "In3": {"Vzz_1e21_V_per_m2": 7.65, "asymmetry": 0.28, "Vzz_axis": "along b", "isotope": "115In", "quadrupole_coupling_size_MHz": 143, "highest_NQR_line_MHz": 23.6}, "In4": {"Vzz_1e21_V_per_m2": -10.9, "asymmetry": 0.35, "Vzz_axis": "at 20° to its shortest bond (to Ni)", "isotope": "115In", "quadrupole_coupling_size_MHz": 203, "highest_NQR_line_MHz": 33.6}, "In5": {"Vzz_1e21_V_per_m2": 10.5, "asymmetry": 0.38, "Vzz_axis": "towards a neighbouring Ni", "isotope": "115In", "quadrupole_coupling_size_MHz": 196, "highest_NQR_line_MHz": 32.2}}}, "structure": {"cell": {"a": 4.269, "b": 25.625, "c": 6.765}, "sites": [["Sc", "4a", 0, 0.0229, 0], ["Sc", "4a", 0, 0.3286, 0.0746], ["Ni", "4a", 0, 0.1083, 0.7537], ["Ni", "4a", 0, 0.2753, 0.582], ["Ni", "4a", 0, 0.456, 0.7741], ["In", "4a", 0, 0.0951, 0.3696], ["In", "4a", 0, 0.2058, 0.8633], ["In", "4a", 0, 0.2098, 0.2922], ["In", "4a", 0, 0.3771, 0.5236], ["In", "4a", 0, 0.4487, 0.1705]], "relaxed_in": "r²SCAN", "starting_structure": "a guess, made by putting other elements into a known structure and scaling its cell"}, "ground_state": {"method": "r²SCAN", "program": "our DFT code", "energy_above_hull_meV_per_atom": 52, "magnetic_order": "none"}, "notes_on_the_results": {"notes": ["By Löwdin's projections, In1's p orbital along the axis of Vzz holds 0.66 electrons, and the two across it 0.87 each on average; In4's p orbital along the axis of Vzz holds 0.84 electrons, and the two across it 0.70 each on average; In5's p orbital along the axis of Vzz holds 0.77 electrons, and the two across it 0.92 each on average. These counts move charge from anions to cations, so they compare only between sites with like neighbours, and to about 0.03 electron. In our tests such counts followed large changes of a gradient, but not always those of about 10%.", "The gradient at Ni1, Ni2 and Ni3 is less sure than the known error says. In our repeats of gradients over 0.3 × 10²¹ V/m² that passed our other checks, our DFT code's and VASP's sizes differed by over a quarter at 17 of 48 sites of Ni and 12 of 44 of Ir, against 4% of all others.", "At Sc1, Sc2, Ni1, Ni2 and Ni3, a coarser mesh of k-points may change the gradient by up to a quarter, or by 0.04 × 10²¹ V/m² where it is small.", "Where the asymmetry is near 1, Vzz's sign and axis say little."]}, "run_times": {"this_property": ["Our DFT code, r²SCAN single point with electric field gradients, 2 runs (20 atoms): 76 s (336 k-points) and 2.5 min (560 k-points) on 16 vCPUs (Intel Xeon).", "Our DFT code, r²SCAN single point (20 atoms, 336 k-points): 1.9 min on 16 vCPUs (Intel Xeon).", "Together these used 90 vCPU-minutes."]}}